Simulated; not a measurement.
{"formula": "YCuSeS", "space_group": "P3m1", "property": "band gap under pressure", "method": {"name": "r²SCAN, from cells of slightly less and more volume with the shape and atoms relaxed, at 0 K", "program": "dft", "known_error": "In our tests of r²SCAN on nine mostly stiff crystals without moments, the gap's dE/d ln V was on average 1.0 eV from the measured one and its dE/dP 7 meV per GPa, though a soft crystal's error per GPa can be many times that."}, "notes": ["The remaining notes are on the crystal's structure and ground state.", "r²SCAN puts Cu's and Ag's filled d levels too high, so such a compound's gap is typically 0.6 to 1.1 eV too narrow, and can close."], "structure": {"cell": {"a": 4.033, "c": 6.194}, "sites": [["Y", "1a", 0, 0, 0], ["Cu", "1b", "1/3", "2/3", 0.413], ["Se", "1c", "2/3", "1/3", 0.2867], ["S", "1b", "1/3", "2/3", 0.7812]], "relaxed_in": "r²SCAN", "starting_structure": "a calculated one, made by putting other elements into a structure from the Materials Project or the Crystallography Open Database and relaxing it with the learned potential PET-OMat"}, "values": {"gap_slope_with_pressure_meV_per_GPa": -23.1, "gap_slope_with_log_volume_eV": 1.71, "least_direct_gap_slope_with_log_volume_eV": -1.94, "hydrostatic_bulk_modulus_GPa": 73.9}, "ground_state": {"method": "r²SCAN", "program": "dft", "energy_above_hull_meV_per_atom": 3, "band_gap_eV": 1.49, "magnetic_order": "none"}, "notes_on_the_results": {"notes": ["With 2% less and more volume (steps of 0.02 in ln V), and the shape and atoms relaxed, the pressure changes by +1.55 and −1.41 GPa, which is a bulk modulus of 73.9 GPa. Each 1% of volume changes a by 0.32% and c by 0.37%.", "The r²SCAN gap changes by −35 meV when squeezed and by +34 meV when stretched, so dE/d ln V is 1.71 eV and dE/dP is −23.1 meV per GPa.", "The least direct gap changes by +37 meV when squeezed and by −40 meV when stretched, so its dE/d ln V is −1.94 eV and its dE/dP is 26.2 meV per GPa."]}, "run_times": {"this_property": ["r²SCAN relaxation in a fixed cell, 5 runs (4 atoms, 450 k-points): from 15 s (1 step) to 31 s (4 steps) on 4 vCPUs (AMD EPYC), summing to 2.1 min.", "r²SCAN single point with band energies, 3 runs (4 atoms, 144 k-points): from 8 s (bands at 47 k-points) to 12 s (bands at 52 k-points) on 4 vCPUs (AMD EPYC), summing to 29 s.", "Together these used 10 vCPU-minutes."]}}